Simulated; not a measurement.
{"formula": "Lu2O2ICl", "space_group": "C2/m", "property": "relaxed structure and formation energy", "method": {"name": "r²SCAN+rVV10", "program": "dft", "known_error": "On layered crystals in our tests, it missed measured formation enthalpies by 0.08 eV per atom and volumes by 1.9% on average. Its competing phases and elements may have used any of our builds. Put on one zero, their energies agreed within 0.13 meV per atom in nine of ten, but about one magnetic run in fifty ended in another state."}, "notes": ["A learned potential took the relaxation's first steps, and DFT finished it. No distortion of lower symmetry was looked for, except any that an order of spins or orbitals brings, so the crystal may be unstable against one.", "The values with spin–orbit coupling rest on a further run, with no atom moved. All the others leave it out.", "The hull is built from a list of measured and predicted phases of these elements, in the same method. Most of those were relaxed by a learned potential and then loosely by DFT, which in a few left the potential's cell as it was.", "A label such as Lu1 counts that element's sites, in the structure's order.", "Our list of phases has no other structure of this formula, so none was compared.", "The gap in r²SCAN+rVV10 is typically 20 to 30% too narrow, by our tests.", "With spin–orbit coupling a gap in r²SCAN+rVV10 is usually too narrow, so it needn't be nearer the real one than the gap without."], "structure": {"cell": {"a": 18.444, "b": 3.944, "c": 7.365, "beta": 94.53}, "sites": [["Lu", "4i", 0.1904, 0, 0.1113], ["Lu", "4i", 0.1936, 0, 0.6158], ["O", "4i", 0.2555, 0, 0.3717], ["O", "4i", 0.258, 0, 0.8814], ["I", "4i", 0.4112, 0, 0.6554], ["Cl", "4i", 0.0888, 0, 0.8389]], "relaxed_in": "r²SCAN+rVV10", "before_relaxation": {"source": "a calculated one from the Open Quantum Materials Database", "space_group": "C2/m", "cell": {"a": 18.956, "b": 3.943, "c": 7.374, "beta": 93.72}, "sites": [["Lu", "4i", 0.1926, 0, 0.1135], ["Lu", "4i", 0.1957, 0, 0.6182], ["O", "4i", 0.2552, 0, 0.3717], ["O", "4i", 0.2577, 0, 0.8809], ["I", "4i", 0.4076, 0, 0.6502], ["Cl", "4i", 0.0938, 0, 0.8448]]}}, "values": {"formation_energy_eV_per_atom": -3.176, "energy_above_hull_meV_per_atom": 27, "cohesive_energy_eV_per_atom": 6.12, "band_gap_eV": 4.45, "gap_is_direct": false, "least_direct_gap_eV": 4.62, "density_g_per_cm3": 6.77, "volume_Å3_per_atom": 22.25, "magnetic_order": "none", "formation_energy_with_spin_orbit_eV_per_atom": -3.167, "band_gap_with_spin_orbit_eV": 4.3, "least_direct_gap_with_spin_orbit_eV": 4.44, "dimensions_of_bonding": 2, "is_polar": false, "nearest_neighbours_Å": {"Lu–O": 2.18, "Lu–Cl": 2.63, "Lu–I": 3.3}, "neighbours": {"Lu1": "4 O (2 at 2.18 and 2 at 2.19 Å), 1 Cl at 2.64 Å and 2 I at 3.30 Å", "Lu2": "4 O (2 at 2.18 and 2 at 2.21 Å), 1 Cl at 2.63 Å and 2 I at 3.32 Å [1 more I at 4.00 Å]", "O1": "4 Lu (3 at 2.18 and 1 at 2.21 Å)", "O2": "4 Lu (1 at 2.18, 2 at 2.19 and 1 at 2.21 Å)", "I": "4 Lu (2 at 3.30 and 2 at 3.32 Å)", "Cl": "2 Lu at 2.63 and 2.64 Å (88° apart)"}, "shortest_distances_of_other_pairs_Å": {"Lu–Lu": 3.42}, "lowest_mixture_of_other_formulas": [{"formula": "LuOCl", "space_group": "R-3m", "share_of_atoms": 0.5, "formation_energy_eV_per_atom": -3.455, "structure_is_by_analogy": true}, {"formula": "LuOI", "space_group": "P4/nmm", "share_of_atoms": 0.5, "formation_energy_eV_per_atom": -2.952, "structure_is_from": "the Materials Project"}], "energy_above_that_mixture_meV_per_atom": 27}, "notes_on_the_results": {"notes": ["Through its 4 O, 2 I and 1 Cl, each Lu shares a face with 1 Lu, edges with 7 Lu, and corners with 2 Lu.", "The strongest bonds, judged by their lengths, form layers, and the shortest contact between those is I–Cl at 3.97 Å.", "The formation energy is relative to hcp Lu (ferromagnetic in r²SCAN+rVV10, unlike the real metal; the moments lower that metal by about 25 meV per Lu atom), O₂ molecules, solid I₂ and Cl₂ molecules.", "No moments survive from a start with parallel spins.", "The band gap is indirect, from the zone-boundary point k = (1, 0, −0.5) to a point near k = (0.12, 0.46, 0.5). The least direct gap lies at a point near k = (0.45, 0, 0). Here k is in the reciprocal axes of the conventional cell."]}, "run_times": {"relaxation_and_ground_state": ["The learned potential PET-MAD, first guess at the structure, which DFT may not use (12 atoms): 14 s on 4 vCPUs (AMD EPYC).", "r²SCAN+rVV10 single point, 2 runs (12 atoms): 8 s (25 k-points) and 22 s (36 k-points, spin-polarised) on 4 vCPUs (Intel Xeon).", "r²SCAN+rVV10 relaxation, 2 runs (12 atoms): 13 s (36 k-points, 7 steps) and 15 s (144 k-points, 2 steps) on 16 vCPUs (Intel Xeon).", "r²SCAN+rVV10 single point with band energies, 2 runs (12 atoms, 36 k-points): 13 s (bands at 48 k-points) and 14 s (bands at 100 k-points) on 16 vCPUs (Intel Xeon).", "r²SCAN+rVV10 single point with band energies, 2 runs (12 atoms, 36 k-points): 15 s (bands at 10 k-points) and 18 s (bands at 25 k-points) on 4 vCPUs (Intel Xeon).", "r²SCAN+rVV10+SOC single point with band energies, 2 runs (12 atoms, 25 k-points): 14 s (bands at 13 k-points) and 23 s (with a search for the band edges over many further k-points) on 16 vCPUs (Intel Xeon).", "Together these used 30 vCPU-minutes."]}}